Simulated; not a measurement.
{"formula": "Mg8PtAu2", "space_group": "C2/m", "property": "Bader charges", "method": {"name": "r²SCAN, with Bader's analysis of the density", "program": "our DFT code", "known_error": "In our tests on over 100 crystals, our DFT code's and VASP's mean charges of an element differed by 0.01 e in the median, and by about 0.3 e at most, in perchlorates, where our DFT code's match a calculation with all the electrons."}, "notes": ["Sites are numbered by element in the order of the structure's list, and are given only where an element's atoms differ by 0.05 e or more.", "A Bader charge is not an oxidation state: in a salt it's usually smaller, and in an alloy it also counts how the atoms share the space.", "Our own script averages the atoms' charges, and gives any maximum of the density on a bond between two like atoms of a non-metal or metalloid to those atoms.", "Electrons between the atoms, as in an electride, count as an atom's unless the density has a maximum there.", "The values leave out spin–orbit coupling."], "structure": {"cell": {"a": 15.325, "b": 4.571, "c": 6.531, "beta": 112.76}, "sites": [["Mg", "4i", 0.1026, 0, 0.4351], ["Mg", "4i", 0.163, 0, 0.9348], ["Mg", "4i", 0.3107, 0, 0.7329], ["Mg", "4i", 0.4785, 0, 0.2158], ["Pt", "2a", 0, 0, 0], ["Au", "4i", 0.3208, 0, 0.3216]], "relaxed_in": "r²SCAN", "starting_structure": "a calculated one from the Alexandria database"}, "values": {"mean_charges_e": {"Mg": 1.48, "Pt": -4.46, "Au": -3.68}, "charges_of_unlike_sites_e": {"Mg1": 1.45, "Mg2": 1.51, "Mg3": 1.47, "Mg4": 1.48}, "mean_basin_volumes_Å3": {"Mg": 7.3, "Pt": 54.0, "Au": 49.3}}, "ground_state": {"method": "r²SCAN", "program": "our DFT code", "energy_above_hull_meV_per_atom": 26, "magnetic_order": "none"}, "run_times": {"this_property": ["Our DFT code, r²SCAN single point with Bader charges (11 atoms, 480 k-points): 20 s on 16 vCPUs (Intel Xeon)."]}}